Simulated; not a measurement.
{"formula": "Cs3CdH5", "space_group": "I4/mcm", "property": "electronic permittivity and Born charges", "method": {"name": "HSE06 perturbation theory, with the ions held, on the structure from r²SCAN", "program": "dft", "known_error": "In our tests of HSE06 on 19 crystals without moments, the electronic permittivity was typically 2% from the measured one, and at worst 35% too low."}, "notes": ["The indices and the reflectance, at normal incidence, hold well below the gap and above the vibrations, and the polarisability is by Clausius and Mossotti's relation. A single permittivity is a mean over directions, and the single index and the reflectance follow from the mean electronic permittivity. The principal indices are listed lowest first, and the birefringence is their spread.", "Tensors have x along a and y in the plane of a and b, and a Born tensor is that of the atom at its site's listed position, with a row for each direction of the field. An element's sites are numbered in the structure's order.", "The structure's stability wasn't tested in HSE06.", "The remaining notes are on the crystal's structure and ground state.", "The gap in r²SCAN is typically 20 to 30% too narrow, by our tests."], "structure": {"cell": {"a": 8.376, "c": 12.7}, "sites": [["Cs", "4a", 0, 0, 0.25], ["Cs", "8h", 0.1797, 0.6797, 0], ["Cd", "4b", 0, 0.5, 0.25], ["H", "4c", 0, 0, 0], ["H", "16l", 0.1243, 0.6243, 0.3365]], "relaxed_in": "r²SCAN", "starting_structure": "a calculated one from the Materials Project"}, "values": {"electronic_permittivity": 3.05, "refractive_index": 1.75, "principal_refractive_indices": [1.737, 1.737, 1.762], "birefringence": 0.025, "reflectance_below_the_gap": 0.074, "electronic_polarisability_Å3_per_formula_unit": 21.6, "electronic_permittivity_tensor": [[3.02, 0, 0], [0, 3.02, 0], [0, 0, 3.11]], "born_charges_e": [{"site": "Cs1", "mean": 1.2, "tensor": [[1.23, 0, 0], [0, 1.23, 0], [0, 0, 1.14]]}, {"site": "Cs2", "mean": 1.15, "tensor": [[1.12, 0.04, 0], [0.04, 1.12, 0], [0, 0, 1.21]]}, {"site": "Cd", "mean": 1.02, "tensor": [[0.96, 0, 0], [0, 0.96, 0], [0, 0, 1.15]]}, {"site": "H1", "mean": -1.11, "tensor": [[-1.1, 0.07, 0], [-0.07, -1.1, 0], [0, 0, -1.12]]}, {"site": "H2", "mean": -0.86, "tensor": [[-0.83, -0.14, -0.17], [-0.14, -0.83, -0.17], [-0.17, -0.17, -0.9]]}]}, "ground_state": {"method": "r²SCAN", "program": "dft", "energy_above_hull_meV_per_atom": 0, "magnetic_order": "none"}, "run_times": {"this_property": ["HSE06 single point (18 atoms, 2×2×2 k-mesh): 12 s on 16 vCPUs (AMD EPYC).", "HSE06 DFPT permittivity and Born charges with their ground state (18 atoms, 2×2×2 k-mesh, further k-points of its own for the field's response): 34 s on 16 vCPUs (AMD EPYC).", "Together these used 12 vCPU-minutes."]}}